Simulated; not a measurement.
{"formula": "ScPdIn2", "space_group": "I4/mmm", "property": "orbital make-up of the electronic states", "method": {"name": "r²SCAN, with Löwdin's projections of the states", "program": "our DFT code", "known_error": "In our tests on 61 crystals, our DFT code and VASP agreed within 0.05 eV on a centre and 1 point on a share nine times in ten, but another choice of orbitals often changes a share by 10 to 60% of itself, and typically moves a centre by 0.1 eV, or by 0.3 for an early metal's d and 0.7 for a metal's p."}, "notes": ["Our DFT code projects the states on free atoms' orbitals, made orthogonal by Löwdin's method, and our own script averages over energy, so counts and shares are approximate.", "A shell's centre is the mean energy of the middle 80% of its filled states, over all its element's atoms, and its marks are the means around their 10% and 90% points. Its count includes its share of the bonds, so a formally empty shell has one too.", "Energies are from the Fermi level, and states are counted down to −12 eV, or −17 for Sc 3d, In 5s and In 5p. A shell may have gaps between its marks, so its centre is a mean and needn't be a level. Weight in a distant band can pull a mark far out, and the centre too.", "Densities of states are of both spins, and are converged to about 5%, except beside narrow peaks and in dips. Those at the Fermi level are averaged over about 0.1 eV, so beside a steep edge they take in its tail.", "The rest of the states lies in shells that aren't named, such as most elements' outer s, or in no orbital, as between the atoms. Most metals' empty p shells aren't projected on, so their neighbours' counts and shares take in part of that weight.", "The d shell of Sc is wide enough to take in part of the neighbours' states, so its weight in the filled states and at the Fermi level can be too high.", "These states are calculated without spin–orbit coupling, which would split In 5p."], "structure": {"cell": {"a": 4.517, "c": 15.84}, "sites": [["Sc", "4e", 0, 0, 0.1372], ["Pd", "4d", 0, 0.5, 0.25], ["In", "4c", 0, 0.5, 0], ["In", "4e", 0, 0, 0.3515]], "relaxed_in": "r²SCAN", "starting_structure": "a calculated one from the Alexandria database"}, "values": {"filled_shells": {"Sc 3d": {"electrons_per_atom": 1.9, "centre_eV": -1.93, "lower_mark_eV": -5.2, "upper_mark_eV": -0.2}, "Pd 4d": {"electrons_per_atom": 9.3, "centre_eV": -3.3, "lower_mark_eV": -4.5, "upper_mark_eV": -2.0}, "In 5s": {"electrons_per_atom": 1.1, "centre_eV": -5.68, "lower_mark_eV": -8.5, "upper_mark_eV": -1.7}, "In 5p": {"electrons_per_atom": 2.2, "centre_eV": -3.14, "lower_mark_eV": -7.1, "upper_mark_eV": -0.5}}, "states_at_the_fermi_level_per_eV_per_atom": 0.63, "mean_states_per_eV_per_atom_in_ranges_from_the_fermi_level": {"−1.5 to 0 eV": 0.51, "−0.3 to 0 eV": 0.59, "0 to 0.3 eV": 0.55, "0 to 1.5 eV": 0.46}, "shares_at_the_fermi_level_percent": {"Sc 3d": 43, "In 5p": 33, "Pd 4d": 12, "In 5s": 5, "the rest": 6}, "states_at_the_fermi_level_per_eV_per_atom_of_its_element": {"Sc 3d": 1.09, "Pd 4d": 0.31, "In 5s": 0.062, "In 5p": 0.41}}, "ground_state": {"method": "r²SCAN", "program": "our DFT code", "energy_above_hull_meV_per_atom": 55, "magnetic_order": "none"}, "notes_on_the_results": {"notes": ["Within 1.5 eV of the Fermi level the density of states, per eV and atom and averaged over about 0.1 eV, is highest (0.64) at +0.05 eV. Within 1.5 eV of the Fermi level it is lowest (0.33) at +0.75 eV.", "The remaining notes are on the crystal's structure and ground state.", "The crystal lies 55 meV per atom above another structure of this formula, one built by analogy with a form of TbPdIn₂, in space group I4mm."]}, "run_times": {"this_property": ["Our DFT code, r²SCAN single point with density of states (8 atoms, 8×8×8 k-mesh, 15×15×15 k-mesh for the density of states): 29 s on 16 vCPUs (Intel Xeon)."]}}